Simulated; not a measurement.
{"formula": "ZnGeAs2", "space_group": "I-42d", "property": "core-level shift in X-ray photoemission", "of": {"line": "Zn 2p", "reference": "zinc, in space group 194"}, "method": {"name": "r²SCAN without spin–orbit coupling, with a core electron taken out of one atom in a supercell of 64 atoms, and the valence electrons relaxed (ΔSCF). Our own script subtracts the reference crystal's result", "program": "VASP 6.6.1, with our DFT code and pydefect 0.10.1 for a charged supercell's images", "known_error": "In our tests on 31 lines of mostly covalent crystals with a gap and no oxygen or halogen, it missed the measured shifts by 0.3 eV on average, usually too high, and by about 0.9 in diamond, AlN and ZnS, while in ionic oxides most shifts were about 1 eV too high."}, "notes": ["The hole leaves the supercell charged. The screening part includes a correction of +0.14 eV for its periodic images, with the electrons' permittivity of 13.3 to 13.9 that our DFT code gives in r²SCAN.", "Counted from the valence band's top, as the known error's measurements of such crystals are too, a shift tells as much of that top as of the atom's charge. Counted from the Fermi level, as most spectra are, the line would lie higher by up to that top's real distance from the conduction band. The top is r²SCAN's, whose error differs between kinds of state, so a small shift between two crystals with unlike tops may be the functional's.", "A positive shift is a higher binding energy than the reference's. The initial-state part is from the level's depth in the ground state, and the screening part is positive where the hole is screened less well than in the reference. Satellites, vibrations and surfaces are left out.", "The level's depth is from the crystal's own cell, and the screening part from two runs of the supercell with the same settings, with the hole and without. There the hole's atom is a species of its own, and the others may have softer PAW files.", "The reference was calculated at its measured structure."], "caution": "The crystal's structure or ground state is in some doubt; see the notes after the results.", "structure": {"cell": {"a": 5.673, "c": 11.199}, "sites": [["Zn", "4a", 0, 0, 0], ["Ge", "4b", 0, 0, 0.5], ["As", "8d", 0.2511, 0.25, 0.125]], "relaxed_in": "r²SCAN", "starting_structure": "a measured one from the Crystallography Open Database"}, "values": {"binding_energy_from_the_valence_band_top_eV": 1021.55, "binding_energy_shift_eV": -0.25, "initial_state_part_eV": -0.8, "screening_part_eV": 0.55, "counted_from": "the valence band's top", "reference_counted_from": "the Fermi level"}, "ground_state": {"method": "r²SCAN", "program": "our DFT code", "energy_above_hull_meV_per_atom": 0, "magnetic_order": "none"}, "notes_on_the_results": {"notes": ["The remaining notes are on the crystal's structure and ground state.", "Only estimates put some other structures of this formula higher, so one may still be lower. They rest partly on a stored DFT result in our DFT code's r²SCAN+rVV10, shifted by a fit to the scale of our DFT code's r²SCAN, and partly on a structure that a learned potential relaxed, and DFT didn't.", "At its size, the gap in r²SCAN is typically 20 to 40% too narrow, by our tests, and can be under half the real one."]}, "run_times": {"this_property": ["Our DFT code, r²SCAN DFPT permittivity and Born charges with their ground state (8 atoms, 200 k-points, further k-points of its own for the field's response): 65 s on 16 vCPUs (AMD EPYC).", "pydefect, image-charge correction: 2 s on 4 vCPUs (AMD EPYC).", "Its runs, timed or not, include those on its reference."]}}